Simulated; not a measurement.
{"formula": "InSb", "space_group": "F-43m", "property": "a dopant's or impurity's charge states, levels and formation energy", "of": {"defect": "Ge on In's site"}, "series": ["Guests on In's site in InSb (F-43m)", "Ge on In's site in different crystals"], "results": {"r²SCAN+rVV10": {"method": {"name": "r²SCAN+rVV10 supercell at one k-point, searched from several starting structures in PBEsol, corrected for its size, and set against HSE06's band edges, with the energies of the states that are stable or nearly so from a larger supercell of 128 atoms at four k-points", "program": "VASP 6.6.1 for the supercells and the alignment of the band edges, and our DFT code for the host's permittivities, gap in HSE06 and competing phases, with our own scripts for the search, the relaxations and the size correction", "known_error": "As it's run here, 16 levels of single donors were 0.12 eV from measured ones on average, or 39% of their mean depth. It gave no value for 4 more, which may be the harder ones. For impurities of all sorts it missed our pass mark in Ge, since it lacked over a fifth of the levels and it often mistook the change from one guest to another: 29 levels were 24% of the gap off on average, and mostly too high. The tests of the method as it's run here weren't blind: the calculation, and our rules for which values count, were refined after results on those cases had been seen, though nothing was fitted to them. With earlier builds and no larger supercell, a blind test missed our pass mark on 20 donors, whose depths were 0.15 eV from measured ones on average (75% of the mean depth). Formation energies were checked only for 8 interstitial 3d metals in Si, and were 0.43 eV (16%) from measured ones on average, and mostly too low.", "formation_energies": "They are VASP's, all raised by 0.01 eV, which is our DFT code's difference from it on single points at a charge of +1, each with its own elements. That is because VASP's PAW files here are lighter."}, "values": {"host_band_gap_in_HSE06_eV": 0.36, "stable_charges": [1, 0], "transition_levels": [{"charges": "+1/0", "rests_on": "a hydrogen-like model with r²SCAN's band mass", "above_valence_band_eV": 0.36, "below_conduction_band_eV": 0.0, "kind": "shallow donor"}], "formation_energy_with_fermi_level_at_valence_band_top_eV": {"+1": 0.24, "0": 0.6}, "formation_energy_with_fermi_level_in_mid_gap_eV": 0.42, "growth_for_these_energies": {"favours_the_defect": "most", "chemical_potentials_from_elements_at_0_K_eV": {"Ge": 0.0, "In": -0.41}, "in_equilibrium_with": ["elemental Ge", "elemental Sb"]}}, "bader_charges": {"method": "Bader's partition of r²SCAN+rVV10's density in our DFT code, on VASP's structures and spins, in units of e. They are usually much smaller than formal charges.", "by_the_cell's_charge": {"+1": {"guest": 0.08, "atom_that_it_replaces": 0.53, "nearest_neighbours": [{"element": "Sb", "count": 4, "mean_charge": -0.36, "in_the_perfect_crystal": -0.53}]}}}, "second_code": {"method": "Our DFT code repeated the stable states in r²SCAN+rVV10 as single points on VASP's structures and spins, with its own PAW files and its own energies of the elements. It then searched each for a lower electronic state, with the spin free and the atoms held. The structures, the band edges, any change in a larger supercell and any hydrogen-like estimate are taken from the first calculation, so those aren't checked.", "formation_energy_from_the_elements_in_mid_gap": {"VASP_eV": 0.82, "dft_eV": 0.83, "difference_as_percent": 0.6}, "search_by_charge": {"+1": "It found no state more than 0.05 eV lower."}}}, "HSE06": {"method": {"name": "HSE06 supercell at one k-point, with the atoms relaxed from where r²SCAN+rVV10 left them after a search in PBEsol, and corrected for its size, with r²SCAN+rVV10's changes of energy in a larger supercell of 128 atoms at four k-points", "program": "Our DFT code, after the semilocal runs in VASP 6.6.1, with our own scripts for the search, the relaxations and the size correction", "known_error": "As it's run here, 19 levels of single donors were 0.10 eV from measured ones on average, or 32% of their mean depth. It gave no value for 1 more, which may be the harder ones. For impurities of all sorts it missed our pass mark in Ge, since it lacked over a fifth of the levels and it often mistook the change from one guest to another: 30 levels were 24% of the gap off on average, and mostly too high. The tests of the method as it's run here weren't blind: the calculation, and our rules for which values count, were refined after results on those cases had been seen, though nothing was fitted to them. With an earlier build of VASP, no larger supercell and the atoms held, a blind test missed our pass mark on 20 donors, whose depths were 0.13 eV from measured ones on average (59% of the mean depth)."}, "values": {"host_band_gap_eV": 0.36, "stable_charges": [1, 0], "transition_levels": [{"charges": "+1/0", "rests_on": "a hydrogen-like model with r²SCAN's band mass", "above_valence_band_eV": 0.36, "below_conduction_band_eV": 0.0, "kind": "shallow donor"}]}}, "DD-RSH-CAM": {"method": {"name": "DD-RSH-CAM supercell at one k-point, with the atoms relaxed from where r²SCAN+rVV10 left them after a search in PBEsol, and corrected for its size, with r²SCAN+rVV10's changes of energy in a larger supercell of 128 atoms at four k-points", "program": "Our DFT code, after the semilocal runs in VASP 6.6.1, with our own scripts for the search, the relaxations and the size correction", "known_error": "As it's run here, 20 levels of single donors were 0.15 eV from measured ones on average, or 50% of their mean depth, and mostly too deep. For impurities of all sorts it missed our pass mark in Ge, since it lacked over a fifth of the levels and it often mistook the change from one guest to another: 30 levels were 23% of the gap off on average, and mostly too high. The tests of the method as it's run here weren't blind: the calculation, and our rules for which values count, were refined after results on those cases had been seen, though nothing was fitted to them. With an earlier build of VASP, no larger supercell and the atoms held, a blind test missed our pass mark on 17 donors, whose depths were 0.19 eV from measured ones on average (79% of the mean depth)."}, "values": {"host_band_gap_eV": 0.44, "stable_charges": [1, 0], "transition_levels": [{"charges": "+1/0", "rests_on": "a hydrogen-like model with r²SCAN's band mass", "above_valence_band_eV": 0.44, "below_conduction_band_eV": 0.0, "kind": "shallow donor"}]}}}, "agreement": "The functionals r²SCAN+rVV10, HSE06 and DD-RSH-CAM agree that this defect can turn positive (a donor level), and that it is stable at a charge of +1 and 0. A level counts here however deep it is, and needn't dope the crystal. The one level that can be compared is (+1/0): r²SCAN+rVV10, HSE06 and DD-RSH-CAM make it shallow by the same hydrogen-like model, and differ by under 1% of the gap. These results aren't independent: the hybrids start from r²SCAN+rVV10's structures and spins, or from each other's, and try no other charge, and r²SCAN+rVV10 takes HSE06's band edges.", "formation_energy_from_the_elements_in_mid_gap": {"about": "The guest comes from its element at 0 K, and any atom that it replaces returns to its own, so no compound limits their chemical potentials. The Fermi level is in the middle of HSE06's gap, and each method has its own lowest charge there. The elements have r²SCAN's structures and magnetic orders in each method, but for weak moments and moves worth under 0.05 eV, and any change that r²SCAN found in a larger supercell is added in each. Unless it's noted otherwise, the r²SCAN and rev-vdW-DF2 values are VASP's, shifted by our DFT code's difference from it on single points in r²SCAN. The HSE06 value comes from the same code and supercells as its levels, with no dispersion forces. The rev-vdW-DF2 value comes from single points in VASP on r²SCAN's structures and spins, at each charge within 0.5 eV of the lowest in r²SCAN. HSE06's and rev-vdW-DF2's formation energies haven't been checked against measurements.", "r²SCAN+rVV10": {"program": "VASP, shifted towards our DFT code", "charge": 1, "energy_eV": 0.83}, "HSE06": {"program": "our DFT code", "charge": 1, "energy_eV": 0.8, "by_charge_with_fermi_level_at_valence_band_top_eV": {"+1": 0.62}}, "rev-vdW-DF2": {"program": "VASP, shifted towards our DFT code", "charge": 1, "energy_eV": 0.45}, "agreement": {"on_the_sign": "they agree", "spread_eV": 0.38, "spread_as_percent_of_the_mean_size": 55}}, "explaining_quantities": {"about": "These are for the first supercell, and the charges that came out stable, except those whose energy is only an estimate. Each functional relaxes from the last one's structure, and stops once it's predicted to gain under 8 meV more (16 in r²SCAN, after its first step), so distances may be a few hundredths of an Å off its own minimum, or still the last one's. One k-point can split bonds that should be equal, by as much as 6% for a soft centre in a narrow gap, and so a splitting of that size doesn't show a real distortion. A guest's move off its site may be false too. Orbitals are Kohn–Sham ones at the supercell's one k-point, which misses the band edges, and count from that functional's own valence-band top with no correction for the cell's charge, so they aren't transition levels. The nearest atoms needn't all be bonded.", "host_band_edges_on_r²SCAN+rVV10's_structure_with_the_mean_potentials_aligned": {"r²SCAN+rVV10": {"valence_band_top_eV": 0.0, "conduction_band_bottom_eV": 0.11}, "HSE06": {"valence_band_top_eV": -0.2, "conduction_band_bottom_eV": 0.16}}, "host_static_permittivity_in_HSE06_principal_values": [16.0, 16.0, 16.0], "r²SCAN+rVV10": {"moments_and_shares": "within VASP's atomic spheres", "nearest_atoms_of_the_replaced_atom_Å": {"Sb": [2.82, 2.82, 2.82, 2.82]}, "by_charge": {"+1": {"no_atom_moved_in_this_functional": true, "nearest_atoms_Å": {"Sb": [2.71, 2.71, 2.72, 2.72]}, "guest_off_its_site_Å": 0.01, "largest_move_of_a_host_atom_Å": 0.11, "the_cell's_moment_μB": 0, "highest_filled_orbital": {"eV": -0.16, "percent_on_the_guest": 1}, "lowest_empty_orbital": {"eV": 0.62, "percent_on_the_guest": 21}}}}, "HSE06": {"moments_and_shares": "Hirshfeld's and Voronoi's, in our DFT code", "nearest_atoms_of_the_replaced_atom_Å": {"Sb": [2.82, 2.82, 2.82, 2.82]}, "by_charge": {"+1": {"no_atom_moved_in_this_functional": true, "nearest_atoms_Å": {"Sb": [2.71, 2.71, 2.72, 2.72]}, "guest_off_its_site_Å": 0.01, "largest_move_of_a_host_atom_Å": 0.11, "the_cell's_moment_μB": 0, "highest_filled_orbital": {"eV": -0.22, "percent_on_the_guest": 1}, "lowest_empty_orbital": {"eV": 0.98, "percent_on_the_guest": 13}}}}, "DD-RSH-CAM": {"moments_and_shares": "Hirshfeld's and Voronoi's, in our DFT code", "nearest_atoms_of_the_replaced_atom_Å": {"Sb": [2.82, 2.82, 2.82, 2.82]}, "by_charge": {"+1": {"no_atom_moved_in_this_functional": true, "nearest_atoms_Å": {"Sb": [2.71, 2.71, 2.72, 2.72]}, "guest_off_its_site_Å": 0.01, "largest_move_of_a_host_atom_Å": 0.11, "the_cell's_moment_μB": 0, "highest_filled_orbital": {"eV": -0.2, "percent_on_the_guest": 1}, "lowest_empty_orbital": {"eV": 0.99, "percent_on_the_guest": 13}}}}}, "structure": {"host": {"relaxed_in": "r²SCAN+rVV10", "relaxed_by": "our DFT code", "cell": {"a": 6.521}, "sites": [["In", "4a", 0, 0, 0], ["Sb", "4c", 0.25, 0.25, 0.25]], "starting_structure": "a measured one from the Crystallography Open Database"}, "defect_in_r²SCAN+rVV10": {"supercell_vectors_Å": [[9.781, 0.0, -9.781], [0.0, 9.781, -9.781], [9.781, 9.781, 0.0]], "the_16_nearest_atoms_from_the_guest_by_charge_Å": {"+1": [["Sb", 1.57, -1.55, -1.57], ["Sb", -1.57, -1.56, 1.57], ["Sb", 1.56, 1.58, 1.57], ["Sb", -1.57, 1.58, -1.57], ["In", -3.25, -3.25, -0.03], ["In", -0.02, -3.25, -3.25], ["In", 3.26, -3.24, 0.04], ["In", 0.03, -3.24, 3.26], ["In", -3.25, -0.03, -3.25], ["In", -3.25, 0.04, 3.25], ["In", 0.03, 3.26, -3.25], ["In", 3.25, -0.02, 3.26], ["In", 3.26, 0.04, -3.25], ["In", 3.25, 3.27, -0.02], ["In", -3.25, 3.26, 0.02], ["In", -0.04, 3.27, 3.25]]}}}, "notes": {"on all the methods": ["Charges from +1 to −1 were calculated, in a supercell of 54 atoms whose images lie 13.8 Å apart. There, at one mean-value k-point, away from Γ, VASP relaxed 18 defect structures with PBEsol, and then, with r²SCAN+rVV10, the best at each charge that the defect held. A relaxation stops, often at its first step in the second functional, once it is predicted to gain under 4 meV more in the first or 8 meV in the second (16 after its first step), and that gain is counted. One that runs out of steps may have up to 50 meV left. The size correction (after Kumagai and Oba) uses a static permittivity of 16.0, from our DFT code's perturbation theory with HSE06. That permittivity may not be converged. Of the structures in PBEsol, 8 began from random distortions, at charges of +1 and 0. Where PBEsol left other forms near the best there, the lowest few were relaxed in r²SCAN+rVV10 too. That stage found no clearly lower state that is counted.", "At a charge of +1, it has 4 Sb at 2.71 Å, where In had 4 Sb at 2.82 Å.", "With so narrow a gap in r²SCAN the bands are far from parabolic, so the band mass is rough, and so is a shallow level's depth.", "Only the nearest neighbours are listed, so longer bonds may be left out.", "Every value leaves out spin–orbit coupling.", "The host was relaxed with its symmetry kept. On a coarser k-mesh that both codes took, VASP's gap with the supercell's PAW files differs from our DFT code's in HSE06 by +0.021 eV (+5.8%), and in DD-RSH-CAM by +0.098 eV (+22.5%). The conduction-band bottom is set by our DFT code's gap, so depths below it from VASP's cells would change by as much against VASP's own.", "DD-RSH-CAM's share of exact exchange comes from the electronic permittivity in HSE06, since r²SCAN nearly closes the gap, and wasn't made self-consistent. Fitted to the screening in the random-phase approximation on r²SCAN's bands, its inverse range is 1.12 Å⁻¹.", "Spin–orbit coupling closes the host's gap in r²SCAN, or nearly does, and may invert its bands, so that gap's change may understate how far the edges move.", "The search can still miss a lower structure. In 91 settled defects of a random sample, twelve further random starting structures at each charge that they held lowered the least energy at some Fermi level by over 0.1 eV in 11, in r²SCAN's first supercell. The median of those falls was 0.4 eV (17% of the gap), and the largest 1.9 eV. Counting unstable charges too, 27 of 424 states fell by over 0.1 eV. This record's values include no such further random structures.", "To scale any error here, 0.1 eV is 28% of this crystal's gap in HSE06. The tests and other runs of ours that the methods' notes cite mostly used earlier builds of the programs."], "on r²SCAN+rVV10": ["Aligned by the mean electrostatic potential, HSE06's valence-band top lies 0.20 eV below r²SCAN+rVV10's, and its conduction-band bottom 0.05 eV above r²SCAN+rVV10's, whose gap is 0.11 eV with the supercell's settings. Spin–orbit coupling is left out, and may narrow that gap by up to a few tenths of an eV. Unless it is said below, a deep level stays put while those edges move, so its depth changes by that edge's shift.", "With r²SCAN+rVV10, VASP also relaxed the states that are stable or nearly so in a larger supercell, of 128 atoms whose images lie 18.4 Å apart, and corrected them likewise. That changed their energies by −0.05 eV at +1. In that cell they and the perfect crystal were last relaxed with four k-points in place of one, which by itself changed their energies by up to 0.01 eV. The results include those changes, while the structures are the first cell's. Any other charge takes the change of the nearest one that was repeated. Counting from the valence-band top, the first cell alone gave (+1/0) shallow, under 0.01 eV from the conduction-band bottom by a hydrogen-like model.", "The level (+1/0) is shallow: no deeper state of its electron was found by a search that began in PBEsol, and a hydrogen-like model with a calculated band mass of 0.045 free-electron masses binds it by under 0.01 eV.", "With the Fermi level at the valence-band top, the formation energy is 1.89 eV at a charge of −1. By these runs that charge is never stable, and in a larger cell the defect may not keep it.", "The chemical potentials rest on energies at 0 K in r²SCAN+rVV10, by our DFT code, of the elements, the host and any competing phases, each relaxed within its symmetry and searched for lower magnetic states in small cells. Those phases were picked from lists of known and predicted crystals by earlier calculations and learned potentials' estimates, so one may have been missed. Unmeasured cells that seem to be only the host with a little of the guest weren't counted."], "on HSE06": ["Our DFT code then relaxed the perfect cell and three of the defect's structures in HSE06, on the same lattice but without dispersion forces. The perfect cell's atoms hardly moved. The valence-band top is the perfect cell's highest level, moved by HSE06's step from its k-point to the true top, and the gap of 0.4 eV is HSE06's by our DFT code. Spin–orbit coupling is left out, and may narrow that gap by up to a few tenths of an eV.", "At each structure's end our DFT code searched for a lower electronic state, with the net spin free. The atoms were held in that search, so it can miss a state that is lower only once they have moved. For the states that count it found none more than 0.03 eV lower.", "With r²SCAN+rVV10, VASP also relaxed the states that are stable or nearly so in a larger supercell, of 128 atoms whose images lie 18.4 Å apart, and corrected them likewise. That changed their energies by −0.05 eV at +1. In that cell they and the perfect crystal were last relaxed with four k-points in place of one, which by itself changed their energies by up to 0.01 eV. HSE06 wasn't run in that cell, and its energies at those charges are given the same changes. Any other charge takes the change of the nearest one that was repeated.", "As the Fermi level rises through the gap, the defect's charge goes from +1 to 0. (+1/0) is shallow: no deeper state of its electron was found, and a hydrogen-like model with a calculated band mass of 0.045 free-electron masses binds it by under 0.01 eV. No negative state was found to be stable in the gap (though the crossing (+1/−1) lies only 0.49 eV inside the conduction band).", "Counting from the valence-band top, the study from r²SCAN+rVV10's energies, in the same gap, has (+1/0) shallow, under 0.01 eV from the conduction-band bottom by a hydrogen-like model.", "The defect's own relaxation in HSE06 gained 0.00 eV at +1, 0.00 eV at 0 and 0.01 eV at −1.", "A shallow level's depth isn't the hybrid's own, since the model takes the mass and permittivity that the study in r²SCAN used."], "on DD-RSH-CAM": ["Our DFT code then relaxed the perfect cell and three of the defect's structures in DD-RSH-CAM, on the same lattice but without dispersion forces. The perfect cell's atoms hardly moved. The valence-band top is the perfect cell's highest level, moved by DD-RSH-CAM's step from its k-point to the true top, and the gap of 0.4 eV is DD-RSH-CAM's by our DFT code. Spin–orbit coupling is left out, and may narrow that gap by up to a few tenths of an eV. DD-RSH-CAM's share of exact exchange falls from 100% at short range to 7% at long range, which is the inverse of the crystal's electronic permittivity, and is half way between at 0.4 Å.", "At each structure's end our DFT code searched for a lower electronic state, with the net spin free. The atoms were held in that search, so it can miss a state that is lower only once they have moved. For the states that count it found none more than 0.03 eV lower.", "With r²SCAN+rVV10, VASP also relaxed the states that are stable or nearly so in a larger supercell, of 128 atoms whose images lie 18.4 Å apart, and corrected them likewise. That changed their energies by −0.05 eV at +1. In that cell they and the perfect crystal were last relaxed with four k-points in place of one, which by itself changed their energies by up to 0.01 eV. DD-RSH-CAM wasn't run in that cell, and its energies at those charges are given the same changes. Any other charge takes the change of the nearest one that was repeated.", "As the Fermi level rises through the gap, the defect's charge goes from +1 to 0. (+1/0) is shallow: no deeper state of its electron was found, and a hydrogen-like model with a calculated band mass of 0.045 free-electron masses binds it by under 0.01 eV. No negative state was found to be stable in the gap (though the crossing (+1/−1) lies only 0.42 eV inside the conduction band).", "Counting from the valence-band top, the study from r²SCAN+rVV10's energies, in HSE06's gap of 0.4 eV, has (+1/0) shallow, under 0.01 eV from the conduction-band bottom by a hydrogen-like model.", "The defect's own relaxation in DD-RSH-CAM gained 0.00 eV at +1, 0.00 eV at 0 and 0.01 eV at −1.", "A shallow level's depth isn't the hybrid's own, since the model takes the mass and permittivity that the study in r²SCAN used."]}, "run_times": ["HSE06 single point, with a search for lower states, in our DFT code (54 atoms): 195 s on 8 vCPUs (AMD EPYC).", "HSE06 relaxation, with a search for lower states, in our DFT code, 4 runs (54 atoms): 96 to 548 s each on 8 vCPUs (AMD EPYC, Intel Xeon).", "HSE06 band edges of the host in our DFT code (2 atoms): 6 s on 16 vCPUs (AMD EPYC).", "DD-RSH-CAM single point, with a search for lower states, in our DFT code (54 atoms): 255 s on 8 vCPUs (AMD EPYC).", "DD-RSH-CAM relaxation, with a search for lower states, in our DFT code, 4 runs (54 atoms): 141 to 633 s each on 8 vCPUs (AMD EPYC, Intel Xeon).", "DD-RSH-CAM band edges of the host in our DFT code (2 atoms): 6 s on 16 vCPUs (AMD EPYC).", "HSE06 single point of a reference in our DFT code, 2 runs (1 to 2 atoms): 15 to 16 s each on 8 vCPUs (AMD EPYC).", "r²SCAN+rVV10 single point, with a search for lower states, in our DFT code, 2 runs (54 atoms): 46 to 53 s each on 8 vCPUs (AMD EPYC).", "r²SCAN+rVV10 single point of a reference in our DFT code, 2 runs (1 to 2 atoms): 3 to 5 s each on 8 vCPUs (AMD EPYC, Intel Xeon)."]}